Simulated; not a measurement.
{"formula": "LaNi", "space_group": "Cmcm", "property": "cell", "units": {"volume": "Å³ per atom", "a": "Å", "b": "Å", "c": "Å"}, "notes": ["A calculated cell leaves out zero-point and thermal expansion, unless its method names them.", "The starting structure is a calculated one from the Materials Project, with 4 atoms in the primitive cell.", "A method without structure_from relaxed the crystal itself. Its time sums all of its runs on this crystal, with any search of magnetic orders. A method with structure_from starts from that ground state, whose runs its time leaves out, and so does one with relaxed_again_from, which then relaxes the crystal by its own method. Runs on elements and free atoms, which many crystals share, are mostly left out too. Machines differ, so like runs' times can differ severalfold. K-points are counted before symmetry."], "calculated": {"learned potentials": [{"method": "MACE-MPA-0 (a learned potential that was trained on PBE), at its own relaxed structure and not DFT's", "program": "UPET 0.3.1; MACE 0.3.16; ASE 3.30", "calculation": "a look by learned potentials", "values": {"volume": 23.12}, "vCPU_hours": 0.86, "longest_run": "The learned potentials MACE-MPA-0, PET-MAD, PET-OMat and PET-OMATPES, relaxation in each (24 atoms): 60 s on 4 vCPUs (AMD EPYC)", "time_is_shared_with": ["PET-OMATPES", "PET-OMat"]}, {"method": "PET-OMat (a learned potential that was trained on PBE), at its own relaxed structure and not DFT's", "program": "UPET 0.3.1; MACE 0.3.16; ASE 3.30", "calculation": "a look by learned potentials", "values": {"volume": 22.69}, "vCPU_hours": 0.86, "longest_run": "The learned potentials MACE-MPA-0, PET-MAD, PET-OMat and PET-OMATPES, relaxation in each (24 atoms): 60 s on 4 vCPUs (AMD EPYC)", "time_is_shared_with": ["PET-OMATPES", "MACE-MPA-0"]}, {"method": "PET-OMATPES (a learned potential that was trained on r²SCAN), at its own relaxed structure and not DFT's", "program": "UPET 0.3.1; MACE 0.3.16; ASE 3.30", "calculation": "a look by learned potentials", "values": {"volume": 22.65}, "vCPU_hours": 0.86, "longest_run": "The learned potentials MACE-MPA-0, PET-MAD, PET-OMat and PET-OMATPES, relaxation in each (24 atoms): 60 s on 4 vCPUs (AMD EPYC)", "time_is_shared_with": ["PET-OMat", "MACE-MPA-0"]}], "the local density approximation": [{"method": "LDA", "program": "our DFT code", "values": {"volume": 20.87, "a": 3.744, "b": 10.564, "c": 4.221}, "vCPU_hours": 0.24, "longest_run": "Our DFT code, LDA relaxation (4 atoms, 480 k-points, 6 steps): 17 s on 4 vCPUs (AMD EPYC)"}], "GGAs": [{"method": "AM05", "program": "VASP 6.6.1", "values": {"volume": 21.74, "a": 3.782, "b": 10.678, "c": 4.306}}, {"method": "BLYP", "program": "our DFT code", "values": {"volume": 24.49, "a": 3.934, "b": 11.216, "c": 4.44}, "vCPU_hours": 0.3, "longest_run": "Our DFT code, BLYP single point (8 atoms, 192 k-points, spin-polarised, light settings): 22 s on 4 vCPUs (AMD EPYC)"}, {"method": "PBE", "program": "VASP 6.6.1", "values": {"volume": 23.07, "a": 3.862, "b": 10.899, "c": 4.386}}, {"method": "PBE", "program": "our DFT code", "values": {"volume": 23.07, "a": 3.864, "b": 10.93, "c": 4.369}, "vCPU_hours": 0.33, "longest_run": "Our DFT code, PBE relaxation (4 atoms, 2,352 k-points, 7 steps): 29 s on 16 vCPUs (AMD EPYC)"}, {"method": "PBEsol", "program": "our DFT code", "values": {"volume": 21.67, "a": 3.787, "b": 10.678, "c": 4.286}, "vCPU_hours": 0.21, "longest_run": "Our DFT code, PBEsol relaxation (4 atoms, 400 k-points, 6 steps): 17 s on 4 vCPUs (AMD EPYC)"}, {"method": "PBEsol", "program": "VASP 6.6.1", "values": {"volume": 21.68, "a": 3.788, "b": 10.661, "c": 4.296}}, {"method": "revPBE", "program": "our DFT code", "values": {"volume": 23.69, "a": 3.894, "b": 11.028, "c": 4.414}, "vCPU_hours": 0.26, "longest_run": "Our DFT code, revPBE relaxation (4 atoms, 400 k-points, 6 steps): 18 s on 4 vCPUs (AMD EPYC)"}, {"method": "RPBE", "program": "our DFT code", "values": {"volume": 23.95, "a": 3.907, "b": 11.075, "c": 4.428}, "vCPU_hours": 0.31, "longest_run": "Our DFT code, RPBE single point (8 atoms, 192 k-points, spin-polarised, light settings): 29 s on 4 vCPUs (AMD EPYC)"}], "GGAs with dispersion forces": [{"method": "BEEF-vdW", "program": "VASP 6.6.1", "values": {"volume": 23.48, "a": 3.873, "b": 10.87, "c": 4.462}}, {"method": "optB86b-vdW", "program": "VASP 6.6.1", "values": {"volume": 22.2, "a": 3.813, "b": 10.72, "c": 4.345}}, {"method": "optB88-vdW", "program": "VASP 6.6.1", "values": {"volume": 22.71, "a": 3.84, "b": 10.831, "c": 4.367}}, {"method": "PBE+D3", "program": "our DFT code", "values": {"volume": 21.88, "a": 3.796, "b": 10.625, "c": 4.339}, "vCPU_hours": 0.33, "longest_run": "Our DFT code, PBE+D3 relaxation (4 atoms, 2,700 k-points, 7 steps): 36 s on 16 vCPUs (Intel Xeon)"}, {"method": "rev-vdW-DF2", "program": "VASP 6.6.1", "values": {"volume": 22.37, "a": 3.822, "b": 10.751, "c": 4.355}}, {"method": "revPBE+D3", "program": "our DFT code", "values": {"volume": 21.52, "a": 3.765, "b": 10.547, "c": 4.335}, "vCPU_hours": 0.27, "longest_run": "Our DFT code, revPBE+D3 single point (8 atoms, 192 k-points, spin-polarised, light settings): 27 s on 4 vCPUs (AMD EPYC)"}, {"method": "rVV10", "program": "VASP 6.6.1", "values": {"volume": 23.47, "a": 3.89, "b": 10.894, "c": 4.431}}, {"method": "vdW-DF-cx", "program": "VASP 6.6.1", "values": {"volume": 21.79, "a": 3.79, "b": 10.645, "c": 4.32}}, {"method": "vdW-DF2", "program": "VASP 6.6.1", "values": {"volume": 25.29, "a": 3.961, "b": 11.266, "c": 4.535}}, {"method": "vdW-DF3-opt2", "program": "VASP 6.6.1", "values": {"volume": 22.21, "a": 3.814, "b": 10.724, "c": 4.345}}], "meta-GGAs": [{"method": "LAK", "program": "VASP 6.6.1", "values": {"volume": 24.65, "a": 3.907, "b": 11.414, "c": 4.423}}, {"method": "MS2", "program": "VASP 6.6.1", "values": {"volume": 22.0, "a": 3.805, "b": 10.727, "c": 4.312}}, {"method": "revTPSS", "program": "VASP 6.6.1", "values": {"volume": 22.03, "a": 3.821, "b": 10.718, "c": 4.303}}, {"method": "r²SCAN", "program": "our DFT code", "values": {"volume": 22.74, "a": 3.82, "b": 11.038, "c": 4.315}, "vCPU_hours": 0.41, "longest_run": "Our DFT code, r²SCAN relaxation (4 atoms, 2,352 k-points, 6 steps): 36 s on 16 vCPUs (Intel Xeon)"}, {"method": "r²SCAN", "program": "VASP 6.6.1", "values": {"volume": 22.72, "a": 3.819, "b": 10.984, "c": 4.332}}, {"method": "r²SCAN", "program": "ABINIT 10.8.3", "values": {"volume": 22.77, "a": 3.828, "b": 10.953, "c": 4.344}}, {"method": "r²SCAN+D3", "program": "our DFT code", "values": {"volume": 22.15, "a": 3.788, "b": 10.854, "c": 4.31}, "vCPU_hours": 0.38, "longest_run": "Our DFT code, r²SCAN+D3 single point (8 atoms, 192 k-points, spin-polarised, light settings): 35 s on 4 vCPUs (Intel Xeon)"}, {"method": "r²SCAN+D4", "program": "our DFT code", "values": {"volume": 22.47, "a": 3.8, "b": 10.959, "c": 4.316}, "vCPU_hours": 0.33, "longest_run": "Our DFT code, r²SCAN+D4 single point (8 atoms, 192 k-points, spin-polarised, light settings): 38 s on 4 vCPUs (AMD EPYC)"}, {"method": "r²SCAN+rVV10", "program": "our DFT code", "values": {"volume": 22.26, "a": 3.798, "b": 10.882, "c": 4.309}, "vCPU_hours": 0.38, "longest_run": "Our DFT code, r²SCAN+rVV10 single point (8 atoms, 210 k-points, spin-polarised, light settings): 25 s on 4 vCPUs (AMD EPYC)"}], "hybrid functionals": [{"method": "B3LYP", "program": "our DFT code", "values": {"volume": 24.08, "a": 3.872, "b": 11.282, "c": 4.41}, "vCPU_hours": 7.2, "longest_run": "Our DFT code, B3LYP single point (4 atoms, 288 k-points, spin-polarised): 14 min on 16 vCPUs (Intel Xeon)"}, {"method": "HSE06", "program": "our DFT code", "values": {"volume": 22.95, "a": 3.796, "b": 11.061, "c": 4.373}, "vCPU_hours": 5.3, "longest_run": "Our DFT code, HSE06 single point (4 atoms, 288 k-points, spin-polarised): 8.2 min on 16 vCPUs (AMD EPYC)"}, {"method": "HSE06+D3", "program": "our DFT code", "values": {"volume": 21.1, "a": 3.73, "b": 10.32, "c": 4.385}, "vCPU_hours": 2.7, "longest_run": "Our DFT code, HSE06+D3 relaxation (4 atoms, 288 k-points, 9 steps): 5.1 min on 16 vCPUs (AMD EPYC)"}, {"method": "HSEsol", "program": "our DFT code", "values": {"volume": 22.03, "a": 3.748, "b": 10.906, "c": 4.313}, "vCPU_hours": 3.8, "longest_run": "Our DFT code, HSEsol single point (4 atoms, 288 k-points, spin-polarised): 4.9 min on 16 vCPUs (Intel Xeon)"}, {"method": "PBE0", "program": "our DFT code", "values": {"volume": 22.95, "a": 3.796, "b": 11.016, "c": 4.391}, "vCPU_hours": 5.6, "longest_run": "Our DFT code, PBE0 single point (4 atoms, 288 k-points, spin-polarised): 6.3 min on 16 vCPUs (Intel Xeon)"}, {"method": "r²SCAN0", "program": "our DFT code", "values": {"volume": 22.83, "a": 3.763, "b": 11.124, "c": 4.363}, "vCPU_hours": 5.9, "longest_run": "Our DFT code, r²SCAN0 single point (4 atoms, 288 k-points, spin-polarised): 7.8 min on 16 vCPUs (Intel Xeon)"}, {"method": "r²SCANh", "program": "our DFT code", "values": {"volume": 22.8, "a": 3.797, "b": 11.077, "c": 4.338}, "vCPU_hours": 4.6, "longest_run": "Our DFT code, r²SCANh relaxation (4 atoms, 288 k-points, 5 steps): 4.8 min on 16 vCPUs (Intel Xeon)"}]}, "without_a_value": [{"methods": ["PBE+U in our DFT code"], "why": "Our set-up doesn't run it: PBE+U's Hubbard U and elements' energies were fitted to oxides, and don't hold in an alloy."}, {"methods": ["SCAN in VASP"], "why": "Our set-up doesn't run it."}, {"methods": ["r²SCAN-L in VASP"], "why": "Our set-up doesn't run it."}, {"methods": ["OFR2 in VASP"], "why": "Our set-up doesn't run it."}]}